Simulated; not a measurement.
{"formula": "Na3VSi4O11·H2O", "space_group": "P-1", "property": "orbital make-up of the electronic states", "method": {"name": "r²SCAN+U (U = 1 eV on V), with Löwdin's projections of the states", "program": "our DFT code", "known_error": "In our tests on eleven compounds of Cr to Ni, VASP's U, which acts on other orbitals than our DFT code's, gave the d states 1 to 9 points more of the valence edge, in one made the lowest empty state another band's, and moved the d states' centre up by up to 0.4 eV and the anion's p down by up to 0.6 in the five where those were compared, while another choice of orbitals often changes a share by 10 to 60% of itself."}, "notes": ["Our DFT code projects the states on free atoms' orbitals, made orthogonal by Löwdin's method, and our own script averages over energy, so counts and shares are approximate.", "A shell's centre is the mean energy of the middle 80% of its filled states, over all its element's atoms, and its marks are the means around their 10% and 90% points. Its count includes its share of the bonds, so a formally empty shell has one too.", "What a shell has below the lowest energy that is counted, as in the 2s bands of N, O and F, is left out, so its count can be short.", "Energies are from the valence-band top, and states are counted down to −12 eV. A shell may have gaps between its marks, so its centre is a mean and needn't be a level. Weight in a distant band can pull a mark far out, and the centre too.", "The U lowers the filled states of the shell that it acts on and raises the empty ones, so these figures depend on its size.", "The shares of the highest filled and the lowest empty state are means over any states that are degenerate with them. Those within 0.3 eV can differ, since a flatter band nearby can outweigh that state.", "The rest of the states lies in shells that aren't named, such as most elements' outer s, or in no orbital, as between the atoms. Most metals' empty p shells aren't projected on, so their neighbours' counts and shares take in part of that weight.", "The remaining notes are on the crystal's structure and ground state.", "In our tests on oxides, the gap in r²SCAN with a U missed measured ones by 0.5 eV on average, and was about as often too wide as too narrow.", "r²SCAN+U can choose the wrong magnetic order, or give one to a crystal that really has none."], "caution": "The crystal's structure or ground state is in some doubt; see the notes after the results.", "structure": {"cell": {"a": 7.501, "b": 8.685, "c": 9.053, "alpha": 62.59, "beta": 83.56, "gamma": 88.32}, "sites": [["Na", "2i", 0.1324, 0.6015, 0.1761], ["Na", "2i", 0.1583, 0.1477, 0.5769], ["Na", "2i", 0.3539, 0.2613, 0.8737], ["V", "1a", 0, 0, 0], ["V", "1e", 0.5, 0.5, 0], ["H", "2i", 0.2982, 0.524, 0.4636], ["H", "2i", 0.3987, 0.436, 0.3615], ["Si", "2i", 0.1019, 0.2528, 0.1709], ["Si", "2i", 0.2364, 0.9085, 0.3049], ["Si", "2i", 0.2801, 0.7093, 0.6796], ["Si", "2i", 0.3854, 0.907, 0.8462], ["O", "2i", 0.0576, 0.2128, 0.0223], ["O", "2i", 0.0696, 0.6646, 0.761], ["O", "2i", 0.1023, 0.8378, 0.2254], ["O", "2i", 0.139, 0.0654, 0.3381], ["O", "2i", 0.2332, 0.0328, 0.8629], ["O", "2i", 0.2694, 0.3816, 0.1213], ["O", "2i", 0.2816, 0.7505, 0.484], ["O", "2i", 0.2869, 0.4311, 0.4339], ["O", "2i", 0.346, 0.8887, 0.678], ["O", "2i", 0.4, 0.7178, 0.9991], ["O", "2i", 0.4084, 0.5519, 0.7693], ["O", "2i", 0.4255, 0.9847, 0.1893]], "relaxed_in": "r²SCAN+U (U = 1 eV on V)", "starting_structure": "a calculated one from the Materials Project"}, "values": {"filled_shells": {"V 3d": {"electrons_per_atom": 3.1, "centre_eV": -2.16, "lower_mark_eV": -6.0, "upper_mark_eV": 0.0}, "H 1s": {"electrons_per_atom": 0.4, "centre_eV": -8.95, "lower_mark_eV": -9.5, "upper_mark_eV": -6.2}, "Si 3p": {"electrons_per_atom": 0.9, "centre_eV": -6.64, "lower_mark_eV": -9.2, "upper_mark_eV": -3.9}, "O 2p": {"electrons_per_atom": 5.2, "centre_eV": -4.82, "lower_mark_eV": -8.4, "upper_mark_eV": -2.7}}, "shares_within_0.3_eV_of_the_valence_band_top_percent": {"V 3d": 78, "O 2p": 18, "Si 3p": 1, "the rest": 2}, "shares_within_0.3_eV_of_the_conduction_band_bottom_percent": {"V 3d": 86, "O 2p": 11, "Si 3p": 1, "the rest": 2}, "shares_of_the_highest_filled_state_percent": {"V 3d": 78, "O 2p": 18, "Si 3p": 1, "the rest": 2}, "shares_of_the_lowest_empty_state_percent": {"V 3d": 86, "O 2p": 10, "Si 3p": 2, "the rest": 2}, "other_spins_edge_below_the_valence_band_top_eV": 2.24, "other_spins_edge_above_the_conduction_band_bottom_eV": 1.23, "top_and_bottom_have_opposite_spins": false}, "ground_state": {"method": "r²SCAN+U", "program": "our DFT code", "energy_above_hull_meV_per_atom": 4, "magnetic_order": "ferromagnetic", "kind_of_order_is_decided_in_this_method": false}, "notes_on_the_results": {"notes": ["The remaining notes are on the crystal's structure and ground state.", "The magnetic order is undecided, since the lowest states are too close to rank with confidence.", "The electrons with a U may settle in several states, and this is the lowest that a search found in this cell."]}, "run_times": {"this_property": ["Our DFT code, r²SCAN+U single point with density of states (44 atoms, 4×4×4 k-mesh, 448-point k-mesh for the density of states, spin-polarised): 6.6 min on 16 vCPUs (AMD EPYC)."]}}